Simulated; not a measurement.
{"material": "Pm-3m HfRu(110) on P6₃/mmc La(0001)", "family": "joints between two conductors", "design": {"substrate": "La", "film": "HfRu", "fit": 1}, "method": "One abrupt interface between two stoichiometric slabs in vacuum, at 0 K, with the film strained to the substrate. Indices are on the axes of each space group's standard setting. Each crystal was relaxed beforehand in r²SCAN+rVV10 in VASP. The learned potential PET-MAD ranked its faces and endings, and with D3 chose the arrangement, and but for magnetic metals and some other magnets set the film's thinning and inner displacements and each slab's far face, which DFT holds as they are. r²SCAN+rVV10 in our DFT code (PAW, 480 eV, dipole correction) relaxed up to 6 Å on each side of the interface, and the same atoms of each slab alone, for up to three pairs of endings. The values are those of the pair with the highest work of separation less the cost of its two cuts, which is the potential's less what the bare slabs gain in DFT.", "check_against_measurements": {"summary": "The works were compared with published values for 30 pairs. The 6 pairs of solid elements, whose values rest on estimated surface energies, were 0.27 J/m² off (root mean square), but the 24 of a metal on a carbide, nitride or boride, mostly measured as liquid drops and then raised by 28% (the median by which the solid metals' calculated surface energies exceed their liquids' measured surface tensions), were 1.3 J/m² too high on average, and their differences hardly beat predicting none (1.15 against 1.26 J/m²). The work functions of 41 faces, nearly all of elements, were 0.31 eV off, and 0.11 eV too low on average. Works between other compounds, and the distance, are unchecked. About a fifth of the library was added after this comparison: most of its magnets, ordered alloys and semimetals, every crystal of over 24 atoms, and those with Pr, Nd or a noble gas.", "properties": {"work of separation": {"bar": "missed, with an error in a change of 1.18 J/m², against a bar of 0.45 and 1.44 for predicting no change", "least_change_taken_as_resolved": "1.45 J/m²"}, "contact potential": {"bar": "missed, with an error in a change of 0.41 eV, against a bar of 0.30 and 0.82 for predicting no change", "least_change_taken_as_resolved": "0.45 eV"}}}, "warnings": ["Nothing tests whether the two crystals would react, or whether this interface could be grown. Other faces, endings or oxygen contents can give very different values."], "caution": "Some of these results are doubtful; see the notes after them.", "substrate": {"formula": "La", "space_group": "P6_3/mmc", "lattice_lengths_A": [3.75, 3.75, 11.956], "face": "(0001)", "cells_in_the_ending": 1, "outer_planes_before_relaxing": "La, La at 3.0 Å", "bare_work_function_eV": 3.38}, "film": {"formula": "HfRu", "space_group": "Pm-3m", "lattice_lengths_A": [3.219, 3.219, 3.219], "face": "(110)", "cells_in_the_ending": 1, "outer_planes_before_relaxing": "HfRu, HfRu at 2.3 Å", "note": "The lattice lengths are the unstrained crystal's, and the bare levels the strained film's.", "bare_work_function_eV": 4.41}, "fit": "4 cells of HfRu(110) on 5 of La(0001), with [001] along [1-100], in 60.9 Å² and 68 atoms; the film is strained by +3.0% and +0.9% in the plane and −1.6% along its normal", "values": {"work_of_separation_J_per_m2": 2.9, "shortest_distance_across_A": 2.55, "contact_potential_eV": 1.03}, "standard_errors": {}, "definitions": {"work_of_separation_J_per_m2": "The energy to part the interface into two relaxed slabs, with the film still strained.", "shortest_distance_across_A": "The shortest distance between an atom of the substrate and one of the film.", "contact_potential_eV": "The film's work function less the substrate's, on the bare faces that join."}, "search": ["the learned potential PET-MAD, with D3's dispersion, relaxed 32 placings, and has a work of separation of 3.07 J/m² for this one", "La ends, before relaxing and in one cell of its face, in La, La at 3.0 Å", "HfRu ends, before relaxing and in one cell of its face, in HfRu, HfRu at 2.3 Å"], "other_endings": [], "bonding": "shortest distance across 2.55 Å (Ru–La, the film's atom first); contacts within 1.17 times their covalent radii and 0.7 Å of both atoms' shortest: Ru–La 8.2 per nm² at 2.55–3.43 Å, Hf–La 6.6 per nm² at 3.28–3.45 Å", "structure": {"cell_A": [[0.0, 6.496, 0.0], [-9.376, -3.248, 0.0], [0.0, 0.0, 35.84]], "symbols": "La La La La La La La La La La La La La La La La La La La La Hf Ru Hf Ru Hf Ru Hf Ru Hf Ru Hf Ru Hf Ru Hf Ru Hf Ru Hf Ru Hf Ru Hf Ru Hf Ru Hf Ru Hf Ru Hf Ru Hf Ru Hf Ru Hf Ru Hf Ru Hf Ru Hf Ru Hf Ru Hf Ru", "substrate_atoms": 20, "positions_from_the_learned_potential_A": [[-7.5, 2.16, 6.66], [-7.49, -0.01, 9.43], [-7.49, 1.97, 12.47], [-0.09, 5.6, 14.97], [-3.75, 2.16, 6.66], [-3.74, -0.01, 9.43], [-3.74, 2.06, 12.48], [-5.97, 2.16, 15.4], [-5.62, -1.09, 6.66], [-5.61, 3.24, 9.43], [-5.61, -1.29, 12.46], [-7.16, -1.09, 15.4], [-9.37, -1.09, 6.66], [-9.36, 3.24, 9.43], [-0.02, 2.05, 12.46], [-1.88, 2.24, 15.55], [-1.87, 5.41, 6.66], [-1.86, 3.24, 9.43], [-1.86, 5.24, 12.23], [-3.65, -0.9, 14.97], [-6.56, 4.19, 29.18], [-8.9, 2.56, 29.0], [-8.9, -2.31, 26.96], [-6.56, 2.56, 26.92], [-6.56, 4.19, 24.66], [-8.91, 2.56, 24.66], [-8.91, -2.31, 22.44], [-6.56, 2.56, 22.42], [-6.57, 4.18, 20.16], [-8.91, 2.56, 20.16], [-8.94, -2.34, 17.94], [-6.57, 2.6, 17.99], [-1.87, 4.19, 29.18], [-4.22, 2.56, 29.0], [-4.22, 4.19, 26.96], [-1.87, 2.56, 26.92], [-1.87, 4.19, 24.66], [-4.22, 2.56, 24.66], [-4.22, 4.19, 22.43], [-1.87, 2.56, 22.43], [-1.87, 4.21, 20.16], [-4.23, 2.57, 20.16], [-4.23, 4.18, 17.92], [-1.87, 2.59, 18.08], [-6.56, 0.94, 29.18], [-8.9, -0.69, 29.0], [-8.9, 0.94, 26.96], [-6.56, -0.69, 26.92], [-6.56, 0.94, 24.66], [-8.91, -0.69, 24.66], [-8.9, 0.94, 22.43], [-6.56, -0.69, 22.42], [-6.56, 0.93, 20.16], [-8.89, -0.68, 20.17], [-8.9, 0.93, 17.92], [-6.55, -0.65, 17.99], [-1.87, 0.94, 29.18], [-4.22, -0.69, 29.0], [-4.22, 0.94, 26.96], [-1.87, 5.81, 26.92], [-1.87, 0.94, 24.66], [-4.22, -0.69, 24.66], [-4.22, 0.94, 22.44], [-1.87, 5.81, 22.43], [-1.87, 0.93, 20.17], [-4.21, -0.69, 20.17], [-4.18, 0.91, 17.94], [-1.87, 5.83, 17.9]], "relaxed_positions_A": [[-7.5, 2.16, 6.66], [-7.49, -0.01, 9.43], [-7.58, 2.04, 12.49], [-0.05, 5.49, 15.12], [-3.75, 2.16, 6.66], [-3.74, -0.01, 9.43], [-3.82, 2.13, 12.65], [-5.97, 2.25, 15.4], [-5.62, -1.09, 6.66], [-5.61, 3.24, 9.43], [-5.51, -1.2, 12.51], [-7.13, -1.0, 15.4], [-9.37, -1.09, 6.66], [-9.36, 3.24, 9.43], [0.08, 2.09, 12.65], [-1.87, 2.23, 15.62], [-1.87, 5.41, 6.66], [-1.86, 3.24, 9.43], [-1.87, 5.22, 12.32], [-3.66, -0.97, 15.11], [-6.56, 4.08, 29.26], [-8.9, 2.46, 29.07], [-8.9, -2.41, 27.03], [-6.56, 2.46, 27.0], [-6.56, 4.08, 24.74], [-8.9, 2.46, 24.74], [-8.9, -2.41, 22.51], [-6.56, 2.46, 22.51], [-6.56, 4.08, 20.25], [-8.91, 2.45, 20.26], [-8.9, -2.45, 18.02], [-6.55, 2.44, 18.09], [-1.87, 4.08, 29.26], [-4.21, 2.46, 29.07], [-4.21, 4.08, 27.03], [-1.87, 2.46, 27.0], [-1.87, 4.08, 24.74], [-4.21, 2.46, 24.74], [-4.21, 4.08, 22.51], [-1.87, 2.46, 22.5], [-1.87, 4.1, 20.25], [-4.22, 2.46, 20.26], [-4.23, 4.06, 18.01], [-1.87, 2.46, 18.16], [-6.56, 0.84, 29.26], [-8.9, -0.79, 29.07], [-8.9, 0.84, 27.03], [-6.56, -0.79, 27.0], [-6.56, 0.84, 24.74], [-8.9, -0.79, 24.74], [-8.9, 0.83, 22.51], [-6.55, -0.79, 22.51], [-6.56, 0.83, 20.26], [-8.9, -0.79, 20.26], [-8.88, 0.81, 18.02], [-6.56, -0.81, 18.1], [-1.87, 0.84, 29.26], [-4.21, -0.79, 29.07], [-4.21, 0.84, 27.03], [-1.87, 5.71, 27.0], [-1.87, 0.84, 24.74], [-4.21, -0.79, 24.74], [-4.21, 0.84, 22.51], [-1.87, 5.71, 22.51], [-1.87, 0.81, 20.26], [-4.21, -0.8, 20.26], [-4.22, 0.8, 18.02], [-1.87, 5.71, 18.01]], "largest_force_eV_per_A": 0.06}, "notes_on_the_results": {"warnings": ["The joined cell has rearranged, moving an atom of La in La by 3.2 Å, and another search could end elsewhere.", "Alone, the slab of La has rearranged, moving an atom of La by 3.7 Å. Its bare levels are that slab's, and the work is measured against it."]}, "run_times": ["structure search with the learned potential PET-MAD and D3 (68 atoms): 90 s on 16 vCPUs (Intel Xeon).", "r²SCAN+rVV10 relaxation of a slab in our DFT code (68 atoms): 841 s on 16 vCPUs (Intel Xeon).", "r²SCAN+rVV10 single point of a slab in our DFT code, 2 runs (20 to 68 atoms): 114 to 1,089 s each on 16 vCPUs (Intel Xeon).", "r²SCAN+rVV10 relaxation of a slab in our DFT code (20 atoms): 216 s on 16 vCPUs (Intel Xeon).", "r²SCAN+rVV10 relaxation of a slab in our DFT code (48 atoms): 74 s on 16 vCPUs (Intel Xeon).", "r²SCAN+rVV10 single point of a slab in our DFT code (48 atoms): 40 s on 16 vCPUs (AMD EPYC)."]}